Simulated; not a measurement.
{"formula": "IrTe2Br", "space_group": "R3m", "property": "spin–orbit splittings at the band edges", "method": {"name": "r²SCAN with spin–orbit coupling", "program": "dft", "known_error": "In our tests on 11 semiconductors with no atom heavier than tellurium, r²SCAN's split-off energies were typically 5% under the measured ones (in Carrier and Wei, arXiv:cond-mat/0403409), while its gaps are usually too narrow, and its spin splittings have had only one test against measurement (Sakano et al., arXiv:1205.3005)."}, "notes": ["The bands, and so the gap, were made self-consistent with spin–orbit coupling, with no atom moved.", "Coordinates of k are in the reciprocal axes of the conventional cell.", "The remaining notes are on the crystal's structure and ground state.", "With spin–orbit coupling a gap in r²SCAN+rVV10 is usually too narrow, so it needn't be nearer the real one than the gap without."], "caution": "Some of these results are doubtful; see the notes after them.", "structure": {"cell": {"a": 4.047, "c": 25.464}, "sites": [["Ir", "3a", 0, 0, 0], ["Te", "3a", 0, 0, 0.3767], ["Te", "3a", 0, 0, 0.611], ["Br", "3a", 0, 0, 0.4771]], "relaxed_in": "r²SCAN+rVV10", "starting_structure": "a calculated one from the Alexandria database"}, "values": {"r²SCAN_gap_without_the_coupling_eV": 0.49, "r²SCAN_gap_with_the_coupling_eV": 0.13, "valence_top_at": "Γ", "conduction_bottom_at": "near k = (0.44, 0, 0.62)", "valence_spin_splitting_meV": 0, "valence_spin_splitting_coefficient_α_eV_Å": "under 0.05", "conduction_spin_splitting_meV": 60, "conduction_spin_splitting_coefficient_α_eV_Å": 0.47}, "ground_state": {"method": "r²SCAN+rVV10", "program": "dft", "energy_above_hull_meV_per_atom": 81, "magnetic_order": "none"}, "notes_on_the_results": {"notes": ["r²SCAN's gap with the coupling, 0.13 eV, is well under HSE06's with spin–orbit coupling, 0.50, which can make the spin splittings many times too large.", "Without the coupling, neither edge is a threefold level that lies clear of the other bands, so no split-off energy is given.", "Spins at the valence edge: the band's two branches lie within 1 meV of each other. Near Γ they have no splitting that is linear in k, or one with a coefficient under 0.05 eV Å. The fit gives about 0.006, which is too small to be resolved here.", "Spins at the conduction edge: the band's two branches lie 60 meV apart. The edge lies 0.119 Å⁻¹ from the zone-boundary point k = (0.5, 0, 0.5), where time reversal makes them meet, and 18 meV lower than the band there. Near that point they part by 2αk, with a linear coefficient α of 0.47 eV Å along [0 1 0], 0.29 roughly along [2 1 0], and next to nothing at right angles to both. The edge's offset is partly in a direction with less splitting, and parts the levels only as 0.069 Å⁻¹ would at the largest α. The spins mix Rashba's pattern with Dresselhaus's. Their component along any one axis makes up at most 72% of their squared length, with each direction of k weighted by its splitting squared. The points that are equivalent to it, or nearly, have other axes, and over them all the share is 64%. Rashba's pattern makes up 38% of the spins' squared length, with the same weights.", "The remaining notes are on the crystal's structure and ground state.", "In r²SCAN+rVV10, a gap as narrow as this crystal's is often half the real one, or less."]}, "run_times": {"this_property": ["r²SCAN single point, 2 runs (4 atoms): 7 s (100 k-points) and 11 s (392 k-points) on 4 vCPUs (Intel Xeon).", "r²SCAN single point with band energies, 4 runs (4 atoms, 242 k-points): from 9 s (bands at 12 k-points) to 23 s (bands at 150 k-points) on 4 vCPUs (Intel Xeon), summing to 55 s.", "r²SCAN+SOC single point with band energies (4 atoms, 196 k-points, with a search for the band edges over many further k-points): 17 s on 16 vCPUs (Intel Xeon).", "Together these used 9.4 vCPU-minutes."]}}